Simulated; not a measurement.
{"formula": "BaNd2MnS5", "space_group": "I4/mcm", "property": "orbital make-up of the electronic states", "method": {"name": "r²SCAN, with Löwdin's projections of the states", "program": "our DFT code", "known_error": "In our tests on 61 crystals, our DFT code and VASP agreed within 0.05 eV on a centre and 1 point on a share nine times in ten, but another choice of orbitals often changes a share by 10 to 60% of itself, and typically moves a centre by 0.1 eV, or by 0.3 for an early metal's d and 0.7 for a metal's p."}, "notes": ["Our DFT code projects the states on free atoms' orbitals, made orthogonal by Löwdin's method, and our own script averages over energy, so counts and shares are approximate.", "A shell's centre is the mean energy of the middle 80% of its filled states, over all its element's atoms, and its marks are the means around their 10% and 90% points. Its count includes its share of the bonds, so a formally empty shell has one too.", "Energies are from the valence-band top, and states are counted down to −12 eV, or −17 for Ba 5p, Nd 5d and S 3p. A shell may have gaps between its marks, so its centre is a mean and needn't be a level. Weight in a distant band can pull a mark far out, and the centre too.", "The shares of the highest filled and the lowest empty state are means over any states that are degenerate with them. Those within 0.3 eV can differ, since a flatter band nearby can outweigh that state.", "The rest of the states lies in shells that aren't named, such as most elements' outer s, or in no orbital, as between the atoms. Most metals' empty p shells aren't projected on, so their neighbours' counts and shares take in part of that weight.", "The empty d shell of Ba is projected on for the shares, and not for the counts.", "The d shells of Ba and Nd are wide enough to take in part of the neighbours' states, so their weight in the filled states can be too high.", "These states are calculated without spin–orbit coupling, which would split Ba 5p.", "The remaining notes are on the crystal's structure and ground state.", "Nd is calculated as trivalent, with its 4f electrons held in the core, so their moment and levels are left out. Its PAW file is pslibrary's, regenerated with an added f projector that was set by agreement with VASP.", "r²SCAN can choose the wrong magnetic order, or give one to a crystal that really has none."], "caution": "The crystal's structure or ground state is in some doubt; see the notes after the results.", "structure": {"cell": {"a": 7.911, "c": 13.772}, "sites": [["Ba", "4a", 0, 0, 0.25], ["Nd", "8h", 0.1618, 0.6618, 0], ["Mn", "4b", 0, 0.5, 0.25], ["S", "4c", 0, 0, 0], ["S", "16l", 0.1509, 0.6509, 0.3668]], "relaxed_in": "r²SCAN", "starting_structure": "a measured one from the Crystallography Open Database"}, "values": {"filled_shells": {"Ba 5p": {"electrons_per_atom": 6.0, "centre_eV": -12.68, "lower_mark_eV": -13.2, "upper_mark_eV": -11.8}, "Nd 5d": {"electrons_per_atom": 1.8, "centre_eV": null, "lower_mark_eV": null, "upper_mark_eV": -1.2}, "Mn 3d": {"electrons_per_atom": 5.4, "centre_eV": -2.53, "lower_mark_eV": -4.0, "upper_mark_eV": -0.5}, "S 3p": {"electrons_per_atom": 4.9, "centre_eV": -2.43, "lower_mark_eV": -4.0, "upper_mark_eV": -0.7}}, "shares_within_0.3_eV_of_the_valence_band_top_percent": {"S 3p": 61, "Mn 3d": 28, "Nd 5d": 5, "Ba 5d": 2, "the rest": 4}, "shares_within_0.3_eV_of_the_conduction_band_bottom_percent": {"Nd 5d": 81, "Ba 5d": 5, "S 3p": 4, "Mn 3d": 3, "the rest": 8}, "shares_of_the_highest_filled_state_percent": {"S 3p": 67, "Mn 3d": 25, "Nd 5d": 3, "Ba 5d": 2, "the rest": 3}, "shares_of_the_lowest_empty_state_percent": {"Nd 5d": 81, "Ba 5d": 6, "Mn 3d": 4, "S 3p": 1, "the rest": 9}}, "ground_state": {"method": "r²SCAN", "program": "our DFT code", "energy_above_hull_meV_per_atom": 8, "magnetic_order_without_4f_moments": "antiferromagnetic"}, "notes_on_the_results": {"notes": ["Part of Nd 5d lies far down, among the s bands, which pull its lower mark down to −11.6 eV, and can pull its centre too, which comes out at −3.64 eV, so neither is given as a value.", "The highest energy at which Ba 5p holds most of the states is −12.67 eV, with no empty range between that and the next filled states.", "The remaining notes are on the crystal's structure and ground state.", "Without a U, the gap in r²SCAN of a compound with moments on an open d shell can be several times too narrow."]}, "run_times": {"this_property": ["Our DFT code, r²SCAN single point with density of states, 2 runs (18 atoms, 4×4×4 k-mesh, 8×8×8 k-mesh for the density of states, spin-polarised): 96 s to 1.7 min each on 16 vCPUs (AMD EPYC).", "Of these, the runs added for the analysis of the shells (methods run: r²SCAN) used 27 vCPU-minutes.", "Of these, the runs added for the analysis of the band edges (methods run: r²SCAN) used 26 vCPU-minutes.", "A calculation may also rest on runs that weren't added for it."]}}